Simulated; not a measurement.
{"formula": "SnGeF6", "space_group": "Fm-3m", "property": "spin–orbit splittings at the band edges", "method": {"name": "r²SCAN with spin–orbit coupling", "program": "dft", "known_error": "In our tests on 11 semiconductors with no atom heavier than tellurium, r²SCAN's split-off energies were typically 5% under the measured ones (in Carrier and Wei, arXiv:cond-mat/0403409), while its gaps are usually too narrow, and its spin splittings have had only one test against measurement (Sakano et al., arXiv:1205.3005)."}, "notes": ["The bands, and so the gap, were made self-consistent with spin–orbit coupling, with no atom moved.", "The crystal has an inversion, which with time reversal keeps every level twofold, so no band's spins are split.", "The remaining notes are on the crystal's structure and ground state.", "The gap of a halide in r²SCAN is typically 25 to 35% too narrow, by our tests."], "values": {"r²SCAN_gap_without_the_coupling_eV": 4.14, "r²SCAN_gap_with_the_coupling_eV": 4.11, "valence_top_at": "X", "conduction_bottom_at": "L", "valence_spin_splitting_meV": 0, "valence_spin_splitting_coefficient_α_eV_Å": 0, "conduction_spin_splitting_meV": 0, "conduction_spin_splitting_coefficient_α_eV_Å": 0}, "structure": {"cell": {"a": 8.378}, "sites": [["Sn", "4a", 0, 0, 0], ["Ge", "4b", 0.5, 0.5, 0.5], ["F", "24e", 0.2845, 0, 0]], "relaxed_in": "r²SCAN", "starting_structure": "a calculated one, made by putting other elements into a structure from the Materials Project or the Crystallography Open Database and relaxing it with the learned potential PET-OMat"}, "ground_state": {"method": "r²SCAN", "program": "dft", "energy_above_hull_meV_per_atom": 51, "magnetic_order": "none"}, "notes_on_the_results": {"notes": ["Without the coupling, neither edge is a threefold level that lies clear of the other bands, so no split-off energy is given.", "The remaining notes are on the crystal's structure and ground state.", "The crystal lies 51 meV per atom above another structure of this formula, one from Alexandria in space group C2/c."]}, "run_times": {"this_property": ["r²SCAN+SOC single point with band energies (8 atoms, 4×4×4 k-mesh, with a search for the band edges over many further k-points): 11 s on 16 vCPUs (AMD EPYC)."]}}